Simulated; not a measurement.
{"formula": "IrBi2", "space_group": "Pnnm", "property": "Bader charges", "method": {"name": "r²SCAN+rVV10, with Bader's analysis of the density", "program": "our DFT code", "known_error": "In our tests on over 100 crystals, our DFT code's and VASP's mean charges of an element differed by 0.01 e in the median, and by about 0.3 e at most, in perchlorates, where our DFT code's match a calculation with all the electrons."}, "notes": ["A Bader charge is not an oxidation state: in a salt it's usually smaller, and in an alloy it also counts how the atoms share the space.", "Our own script averages the atoms' charges, and gives any maximum of the density on a bond between two like atoms of a non-metal or metalloid to those atoms.", "Electrons between the atoms, as in an electride, count as an atom's unless the density has a maximum there.", "The values leave out spin–orbit coupling."], "caution": "The crystal's structure or ground state is in some doubt; see the notes after the results.", "structure": {"cell": {"a": 5.769, "b": 6.82, "c": 3.815}, "sites": [["Ir", "2a", 0, 0, 0], ["Bi", "4g", 0.205, 0.3591, 0]], "relaxed_in": "r²SCAN+rVV10", "starting_structure": "a calculated one from the Open Quantum Materials Database"}, "values": {"mean_charges_e": {"Ir": -0.8, "Bi": 0.4}, "mean_basin_volumes_Å3": {"Ir": 22.9, "Bi": 26.1}}, "ground_state": {"method": "r²SCAN+rVV10", "program": "our DFT code", "energy_above_hull_meV_per_atom": 26, "magnetic_order": "none"}, "notes_on_the_results": {"notes": ["The remaining notes are on the crystal's structure and ground state.", "The crystal lies 26 meV per atom above another structure of this formula, one from the Materials Project in space group P2_1/c."]}, "run_times": {"this_property": ["Our DFT code, r²SCAN+rVV10 single point with Bader charges (6 atoms, 540 k-points): 36 s on 4 vCPUs (Intel Xeon)."]}}